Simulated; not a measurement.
{"formula": "TbAs", "space_group": "Fm-3m", "property": "relaxed structure and formation energy", "method": {"name": "r²SCAN", "program": "our DFT code", "known_error": "On compounds of trivalent lanthanides with 4f in the core in our tests, it missed measured volumes by 1.5% and five formation enthalpies by 0.1 eV per atom on average. Its competing phases and elements may have used any of our builds. Put on one zero, their energies agreed within 0.13 meV per atom in nine of ten, but about one magnetic run in fifty ended in another state."}, "notes": ["A learned potential took the relaxation's first steps, and DFT finished it. No distortion of lower symmetry was looked for, except any that an order of spins or orbitals brings, so the crystal may be unstable against one.", "The hull is built from a list of measured and predicted phases of these elements, in the same method. Most of those were relaxed by a learned potential and then loosely by DFT, which in a few left the potential's cell as it was.", "The states at the Fermi level are averaged over about 0.1 eV.", "Our list of phases has no other structure of this formula, so none was compared.", "Tb is calculated as trivalent, with its 4f electrons held in the core, so their moment and levels are left out. Its PAW file is pslibrary's, regenerated with an added f projector that was set by agreement with VASP."], "structure": {"cell": {"a": 5.835}, "sites": [["Tb", "4a", 0, 0, 0], ["As", "4b", 0.5, 0.5, 0.5]], "relaxed_in": "r²SCAN", "before_relaxation": {"source": "a measured one from the Crystallography Open Database", "space_group": "Fm-3m", "cell": {"a": 5.824}, "sites": [["Tb", "4a", 0, 0, 0], ["As", "4b", 0.5, 0.5, 0.5]]}}, "values": {"formation_energy_eV_per_atom": -1.816, "energy_above_hull_meV_per_atom": 0, "band_gap_eV": 0.0, "states_at_fermi_level_per_eV_per_atom": 0.08, "unenhanced_sommerfeld_coefficient_mJ_per_K2_per_mol_of_atoms": 0.2, "density_g_per_cm3": 7.82, "volume_Å3_per_atom": 24.83, "magnetic_order_without_4f_moments": "none", "dimensions_of_bonding": 3, "is_polar": false, "nearest_neighbours_Å": {"Tb–As": 2.92}, "neighbours": {"Tb": "6 As at 2.92 Å [TbAs₆ octahedron]", "As": "6 Tb at 2.92 Å"}, "lowest_mixture_of_other_formulas": [{"formula": "Tb6As5", "space_group": "C2/m", "share_of_atoms": 0.786, "formation_energy_eV_per_atom": -1.628, "structure_is_from": "Alexandria"}, {"formula": "TbAs2", "space_group": "P2_1/c", "share_of_atoms": 0.214, "formation_energy_eV_per_atom": -1.146, "structure_is_by_analogy": true}], "energy_above_that_mixture_meV_per_atom": -291}, "measured": ["Measured at an unlisted temperature: a = 5.824 Å (Physik der Kondensierten Materie 10, 85, 1969; COD 1008992). The relaxed volume is 0.6% larger.", "The measured magnetic order is antiferromagnetic, in ferromagnetic (111) planes, with adjacent ones antiparallel, by neutron diffraction, at low temperature (Wilkinson et al., Journal of the Physical Society of Japan, 1962). The calculation holds the 4f electrons of Tb in the core, and so leaves out their moments.", "The measured ordered moment of its Tb atoms is 7.7 μB, at a low temperature, by neutron diffraction (Wilkinson et al., Journal of the Physical Society of Japan, 1962). The calculation holds the 4f electrons of Tb in the core, and so leaves out their moments.", "The measured Néel temperature is 12 K, by neutron diffraction (Wilkinson et al., Journal of the Physical Society of Japan, 1962). The calculation holds the 4f electrons of Tb in the core, and so leaves out their moments.", "A real order can be non-collinear, or repeat over a longer distance than any of the few arrangements that are calculated.", "Measured: formation enthalpy -75 kcal/mol (NaCl structure).", "Measured: volume 24.73 Å³/atom (diffraction).", "Measured: volume 24.69 Å³/atom (diffraction)."], "notes_on_the_results": {"notes": ["Through its 6 As, Tb shares edges with 12 Tb, and corners with 6 Tb (Tb–As–Tb 180°).", "The formation energy is relative to hcp Tb (with weak ferromagnetic 5d moments in r²SCAN; another order or stacking of that metal may lie slightly lower) and black As (not its usual form).", "The relaxed crystal is itself among the listed phases, one from the Materials Project, and the Materials Project or the COD lists a sample in its space group.", "Formation energies here have false steps from one lanthanide to the next. The energy above the hull mostly cancels these steps. These calculations overstate the lanthanides' contraction.", "No lower state came from starting with parallel spins.", "Its electrons could fill whole bands, but these overlap the next by at least 0.72 eV.", "In r²SCAN the crystal came out without moments, but a metal with much Tb can have a lower state with weak 5d moments, as the element has. Its formation energy, and any height above the hull, would then be slightly too high."]}, "run_times": {"relaxation_and_ground_state": ["Our DFT code, r²SCAN single point, 4 runs (2 atoms): from 3 s (10×10×10 k-mesh, spin-polarised, light settings) to 5 s (10×10×10 k-mesh, light settings) on 4 vCPUs (AMD EPYC), summing to 18 s.", "Our DFT code, r²SCAN relaxation, 2 runs (2 atoms, 5 steps): 6 s (12×12×12 k-mesh) and 10 s (16×16×16 k-mesh) on 4 vCPUs.", "Our DFT code, r²SCAN single point with band energies (2 atoms, 1,024 k-points, bands at 145 k-points): 6 s on 4 vCPUs (AMD EPYC).", "Together these used 2.7 vCPU-minutes."]}}